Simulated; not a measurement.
{"formula": "MgAg6Zn12", "space_group": "R-3m", "property": "orbital make-up of the electronic states", "method": {"name": "r²SCAN, with Löwdin's projections of the states", "program": "our DFT code", "known_error": "In our tests on 61 crystals, our DFT code and VASP agreed within 0.05 eV on a centre and 1 point on a share nine times in ten, but another choice of orbitals often changes a share by 10 to 60% of itself, and typically moves a centre by 0.1 eV, or by 0.3 for an early metal's d and 0.7 for a metal's p."}, "notes": ["Our DFT code projects the states on free atoms' orbitals, made orthogonal by Löwdin's method, and our own script averages over energy, so counts and shares are approximate.", "A shell's centre is the mean energy of the middle 80% of its filled states, over all its element's atoms, and its marks are the means around their 10% and 90% points. Its count includes its share of the bonds, so a formally empty shell has one too.", "In our tests against measurement (in arXiv:1505.05245 and arXiv:2007.11150), r²SCAN put the d states of Zn and Cd 1.6 to 3.2 eV too high.", "Energies are from the Fermi level, and states are counted down to −12 eV, or −17 for Zn 3d. A shell may have gaps between its marks, so its centre is a mean and needn't be a level. Weight in a distant band can pull a mark far out, and the centre too.", "Densities of states are of both spins, and are converged to about 5%, except beside narrow peaks and in dips. Those at the Fermi level are averaged over about 0.1 eV, so beside a steep edge they take in its tail."], "caution": "Some of these results are doubtful; see the notes after them.", "structure": {"cell": {"a": 10.635, "c": 9.099}, "sites": [["Mg", "3a", 0, 0, 0], ["Ag", "18h", 0.089, 0.911, 0.7481], ["Zn", "18f", 0.2628, 0, 0], ["Zn", "18h", 0.1334, 0.8666, 0.4537]], "relaxed_in": "r²SCAN", "starting_structure": "a calculated one from the Alexandria database"}, "values": {"filled_shells": {"Ag 4d": {"electrons_per_atom": 9.9, "centre_eV": -5.39, "lower_mark_eV": -6.7, "upper_mark_eV": -4.3}, "Zn 3d": {"electrons_per_atom": 10.0, "centre_eV": -7.85, "lower_mark_eV": -8.4, "upper_mark_eV": -7.2}}, "states_at_the_fermi_level_per_eV_per_atom": 0.21, "mean_states_per_eV_per_atom_in_ranges_from_the_fermi_level": {"−1.5 to 0 eV": 0.26, "−0.3 to 0 eV": 0.24, "0 to 0.3 eV": 0.2, "0 to 1.5 eV": 0.22}, "shares_at_the_fermi_level_percent": {"Ag 4d": 4, "Zn 3d": 1, "the rest": 94}, "states_at_the_fermi_level_per_eV_per_atom_of_its_element": {"Ag 4d": 0.03, "Zn 3d": 0.004}}, "ground_state": {"method": "r²SCAN", "program": "our DFT code", "energy_above_hull_meV_per_atom": 48, "magnetic_order": "none"}, "notes_on_the_results": {"notes": ["Within 1.5 eV of the Fermi level the density of states, per eV and atom and averaged over about 0.1 eV, is highest (0.30) at +1.25 eV. Within 1.5 eV of the Fermi level it is lowest (0.16) at +0.40 eV.", "The rest of the states lies in shells that aren't named, such as most elements' outer s, or in no orbital, as between the atoms. At the Fermi level it is so large that the named shells are a poor description. Most metals' empty p shells aren't projected on, so their neighbours' counts and shares take in part of that weight."]}, "run_times": {"this_property": ["Our DFT code, r²SCAN single point with density of states (19 atoms, 6×6×6 k-mesh, 10×10×10 k-mesh for the density of states): 61 s on 16 vCPUs (Intel Xeon)."]}}